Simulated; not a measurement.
{"formula": "Ca3Ag2F8", "space_group": "P2/m", "property": "effective masses", "method": {"name": "r²SCAN without spin–orbit coupling or phonons, as the bare bands' conductivity masses, averaged over each edge's carriers at 300 K", "program": "The DFT code and BoltzTraP2 26.3.1", "known_error": "We have no test on bands as narrow as its holes', whose masses depend strongly on the functional, and whose real carriers often hop as small polarons, while in our tests the electrons' masses of 12 semiconductors were 8% off HSE06's."}, "notes": ["A carrier's mass is the harmonic mean over directions.", "The distance to the next band is the least at one k-point, among the states within 0.1 eV of the edge.", "A density-of-states mass gives the effective density of states at 300 K, and can lie under the conductivity mass where a band isn't parabolic.", "Values are capped at 50 mₑ. A heavier mass is only rough, and the interpolation's noise can make it far too light.", "Coordinates of k are in the reciprocal axes of the conventional cell.", "The remaining notes are on the crystal's structure and ground state.", "r²SCAN puts Cu's and Ag's filled d levels too high, so such a compound's gap is typically 1 to 2 eV too narrow, and can close."], "caution": "The crystal's structure or ground state is in some doubt; see the notes after the results.", "structure": {"cell": {"a": 6.743, "b": 3.617, "c": 11.989, "beta": 126.42}, "sites": [["Ag", "2m", 0.2427, 0, 0.6221], ["Ca", "1a", 0, 0, 0], ["Ca", "2n", 0.2108, 0.5, 0.3151], ["F", "2m", 0.0171, 0, 0.3229], ["F", "2m", 0.313, 0, 0.2316], ["F", "2n", 0.0833, 0.5, 0.9201], ["F", "2n", 0.3637, 0.5, 0.5464]], "relaxed_in": "r²SCAN", "starting_structure": "a calculated one from the Alexandria database"}, "values": {"electron_mass_mₑ": 1.1, "electron_masses_by_direction_mₑ": {"along b": 0.79, "along a": 0.84, "normal to the ab plane": 3.2}, "electron_density_of_states_mass_mₑ": 1.2, "effective_density_of_conduction_states_at_300_K_per_cm3": 3.1e+19, "conduction_bottom_at": "Γ", "distance_to_the_next_conduction_band_eV": 1.55, "hole_mass_mₑ": 16, "hole_masses_by_direction_mₑ": {"along a": 9.4, "along b": 13, "normal to the ab plane": "over 50"}, "hole_density_of_states_mass_mₑ": 11, "effective_density_of_valence_states_at_300_K_per_cm3": 9.3e+20, "valence_top_at": "zone-boundary point k = (0, 0.5, 0)", "distance_to_the_next_valence_band_eV": 0.17}, "ground_state": {"method": "r²SCAN", "program": "dft", "energy_above_hull_meV_per_atom": 106, "magnetic_order": "none"}, "notes_on_the_results": {"notes": ["Holes, whose edge lies at the zone-boundary point k = (0, 0.5, 0): 9.40 mₑ along a, 13.0 along b and 260 normal to the ab plane, with a harmonic mean of 16.0. Their density-of-states mass, with all bands and valleys, is 11.1 mₑ. At the edge's own wavevector, the next band lies 0.50 eV lower. Among the states within 0.1 eV of the edge, that vertical distance falls to about 0.17 eV.", "The remaining notes are on the crystal's structure and ground state.", "The crystal's relaxation moved far from the starting structure."]}, "run_times": {"this_property": ["r²SCAN single point with band energies, 5 runs (13 atoms, 40 k-points): from 7 s (bands at 70 k-points) to 12 s (bands at 320 k-points) on 16 vCPUs (AMD EPYC), summing to 51 s.", "BoltzTraP2, band interpolation and Boltzmann transport (13 atoms, 4 bands, 394 irreducible k-points): 6 s on 4 vCPUs (AMD EPYC).", "Together these used 14 vCPU-minutes."]}}